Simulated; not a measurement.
{"film": "amorphous InGaZnO₄", "defect": "one added H", "method": "Plane-wave PAW DFT in VASP 6.6.1, with the potentials In_d, Ga_d_GW, Zn, O and H, at 450 eV, in a periodic amorphous cell of about 72 metal atoms, made self-consistent at the one k-point (¼, ¼, ¼). Each run begins with a rough one in PBEsol, which in a charged cell gives a BRMIX warning, as it starts from neutral atoms. Every run is a single point at a structure that r²SCAN relaxed in our DFT code, in a cell that a learned potential had quenched. A defect's structure is a minimum from a search about one site. It needn't be the lowest there, nor its charge the stable one. The cell has one defect for about 100 O, and a uniform background cancels any charge. Its O are matched to the perfect film's by the least movement, which also names any vacant site, and a distance from the defect is from the nearest of that site and its H. The O K edge is the absorption of X-rays by one O's 1s electron, in the dipole approximation, as the mean of three polarisations. The cell is made self-consistent, without spin, with a whole 1s electron or half of one taken from that O and from the cell, in the meta-GGA r²SCAN or LAK. With that density held, the empty levels are found at four special k-points. A line's energy is its level, plus the cost in total energy of the whole hole in the same functional, plus one constant for each method, which puts crystalline ZnO's highest peak at 537.6 eV, the median of seven published spectra, which span 1.1 eV. Lines are Gaussians, 1 eV wide at half height, and there are no vibrations or excitations of a second electron. Everything is for 528 to 548 eV. The edge is where the cross-section first reaches 0.25 Mb, the mean energy is weighted by it, and a peak is a maximum that stands out by 3% of the highest. An initial-state shift is the depth of r²SCAN's 1s level with no hole, less the mean in the perfect cell. For that, the levels of the half of the atoms that lie furthest from the defect are aligned with the perfect cell's. The O is the hydroxyl's, or at a vacancy the one within 4 Å whose level the vacancy changes most, up or down. It's compared with the O at the same site of the perfect film. A film's spectrum would be the mean over all its O. The initial-state shifts aren't corrected for the charged defect's periodic images or background. In, Ga and Zn count as bonded to O within 2.65, 2.35 and 2.5 Å, and to H within 2.45, 2.2 and 2.25, and H to O within 1.3.", "film's_making": "The film is modelled by 8 cubic, periodic and stoichiometric cells of 168 atoms, with no surface and no hydrogen of their own. A learned potential cooled each from a melt, at 10 K/ps from 1,900 to 700 K, at no pressure. r²SCAN relaxed the cells to zero pressure, though a cube keeps a shear stress of about 1 GPa, and aged them: it put a vacancy (neutral, and +2) or a proton at each O, or a hydride beside each metal atom, relaxed, undid that and relaxed again, and kept any form that was over 0.04 eV lower with no O–O or metal–metal bond. A wider search can still find lower ones. A sputtered or ALD film isn't made so, and its structure may differ.", "known_errors": "At three sites in r²SCAN with a whole hole, a 3×3×3 mesh in place of the four k-points changed the cross-section by 1% on average, and moved the edge and peaks by at most 0.1 eV, though a faint peak can come or go. No larger cell was tried, and no second code has repeated a spectrum.", "lab_check": "Six measured peaks of crystalline β-Ga₂O₃, In₂O₃ and Mg(OH)₂ were compared with our nearest ones. On the scale that we had fixed beforehand, from the highest peaks of ZnO and MgO, r²SCAN's with a whole hole were 1.0 eV off on average, or 30% of the peaks' spacing, which misses our bar of 15%. That matched different peaks of MgO, so after seeing the spectra we set the scale here on ZnO alone. On it the miss is 0.5 eV (15%) with a whole hole in either functional, which is no fresh test. Half a hole does as well on the oxides, but gives no separate first peak in the hydroxide. The heights weren't checked, and we found no measured spectrum of a film like these or of a defect.", "series": "O K edges: added H atoms in amorphous InGaZnO₄", "cell": {"name": "cell 4, site 136", "atoms_with_no_defect": "In24 Ga24 Zn24 O96", "side_Å": 12.96, "film's_density_g/cm³": 5.84}, "charge": "+1", "hydrogen_is": "a hydroxyl", "atoms_within_4_Å_of_the_defect_or_described_below,_by_their_numbers_in_this_cell,_xyz_in_Å": "H 168: 0.00 0.00 0.00; O 117: 0.77 0.20 -0.56; O 105: -1.19 -1.90 -0.40; In 8: 0.70 -1.91 -1.30; O 139: -1.75 1.07 -1.63; In 1: 1.00 2.42 -0.10; O 87: 1.72 -0.43 2.30; Ga 31: -0.06 1.01 -2.75; O 151: -2.25 1.16 1.49; In 2: 2.94 -0.49 0.51; O 136: -0.38 -0.92 -2.87; Ga 33: -2.26 2.04 -0.20; O 88: 0.31 2.42 1.84; O 131: 1.87 -2.44 0.45; In 18: -2.48 -0.94 -1.77; O 156: 2.91 1.56 0.40; O 148: 0.60 2.69 -2.15; O 108: -1.03 3.49 -0.28; Ga 37: -1.31 2.18 2.69; In 23: -1.55 -3.29 1.07; In 9: 1.43 1.33 3.29; Zn 51: -3.51 -0.31 1.57; O 91: 3.40 -1.14 -1.51; In 16: 1.62 -2.48 2.60", "about_this_form": ["A wider search in r²SCAN has since found a lower form at this site and charge."], "O": "atom 117", "is": "a hydroxyl's O", "neighbours_(and_how_many_O_each_metal_has)": "In at 2.23 Å (5 O), In at 2.28 Å (6 O), In at 2.52 Å (6 O); H at 0.974 Å", "from_the_defect_Å": 0.97, "in_the_perfect_film": "Ga at 2.03 Å (6 O), In at 2.12 Å (5 O), In at 2.18 Å (6 O), In at 2.50 Å (6 O)", "moved_from_there_Å": 0.48, "initial-state_shift_in_r²SCAN_eV": 0.86, "of_which_the_change_from_the_perfect_film_eV": 1.41, "absorption_in_the_perfect_film": {"cross-section_in_Mb_at_every_0.5_eV_from_528_eV": {"r²SCAN, whole hole": "0.00 0.00 0.00 0.00 0.01 0.04 0.11 0.25 0.46 0.77 0.91 0.88 0.87 0.87 0.77 0.66 0.59 0.54 0.53 0.56 0.66 0.74 0.74 0.71 0.71 0.68 0.62 0.55 0.47 0.44 0.43 0.41 0.36 0.32 0.30 0.28 0.26 0.27 0.30 0.31 0.30", "r²SCAN, half a hole": "0.00 0.00 0.00 0.01 0.03 0.08 0.15 0.25 0.44 0.72 0.94 0.92 0.87 0.96 0.93 0.80 0.71 0.64 0.61 0.66 0.75 0.83 0.85 0.89 0.92 0.87 0.81 0.71 0.63 0.59 0.56 0.51 0.43 0.39 0.36 0.32 0.31 0.35 0.36 0.34 0.32", "LAK, whole hole": "0.00 0.00 0.00 0.00 0.01 0.04 0.12 0.25 0.47 0.77 0.89 0.86 0.86 0.87 0.78 0.64 0.54 0.51 0.52 0.55 0.63 0.69 0.69 0.66 0.67 0.66 0.61 0.54 0.47 0.44 0.44 0.41 0.37 0.33 0.31 0.27 0.25 0.26 0.29 0.30 0.28"}, "peaks_in_eV_(and_Mb)": {"r²SCAN, whole hole": "533.0 (0.91), 538.7 (0.75)", "r²SCAN, half a hole": "533.2 (0.96), 534.6 (0.97), 539.9 (0.92), 546.9 (0.36)", "LAK, whole hole": "533.0 (0.89), 538.7 (0.70)"}, "edge_eV": {"r²SCAN, whole hole": 531.51, "r²SCAN, half a hole": 531.5, "LAK, whole hole": 531.51}, "mean_energy_eV": {"r²SCAN, whole hole": 538.32, "r²SCAN, half a hole": 538.55, "LAK, whole hole": 538.31}}, "absorption_with_the_defect": {"cross-section_in_Mb_at_every_0.5_eV_from_528_eV": {"r²SCAN, whole hole": "0.00 0.00 0.00 0.00 0.00 0.00 0.00 0.00 0.01 0.04 0.11 0.27 0.55 0.94 1.30 1.68 1.65 1.13 0.69 0.52 0.53 0.63 0.71 0.74 0.77 0.82 0.76 0.67 0.63 0.57 0.50 0.45 0.40 0.34 0.29 0.25 0.26 0.29 0.32 0.32 0.32", "r²SCAN, half a hole": "0.00 0.00 0.00 0.00 0.00 0.00 0.00 0.00 0.02 0.06 0.13 0.22 0.38 0.60 0.74 0.89 1.22 1.45 1.17 0.83 0.75 0.80 0.86 0.89 0.98 1.02 0.92 0.88 0.88 0.81 0.73 0.63 0.53 0.44 0.35 0.31 0.32 0.34 0.36 0.38 0.39", "LAK, whole hole": "0.00 0.00 0.00 0.00 0.00 0.00 0.00 0.00 0.01 0.05 0.12 0.27 0.58 1.06 1.42 1.66 1.46 1.00 0.65 0.49 0.48 0.58 0.70 0.73 0.73 0.77 0.74 0.67 0.63 0.58 0.50 0.45 0.40 0.35 0.31 0.27 0.26 0.29 0.31 0.31 0.30"}, "peaks_in_eV_(and_Mb)": {"r²SCAN, whole hole": "535.7 (1.75), 540.5 (0.82)", "r²SCAN, half a hole": "536.5 (1.45), 540.4 (1.03)", "LAK, whole hole": "535.6 (1.66), 540.6 (0.77)"}, "edge_eV": {"r²SCAN, whole hole": 533.45, "r²SCAN, half a hole": 533.62, "LAK, whole hole": 533.45}, "mean_energy_eV": {"r²SCAN, whole hole": 539.01, "r²SCAN, half a hole": 539.71, "LAK, whole hole": 539.0}}, "change_from_the_perfect_film_eV": {"edge": {"r²SCAN, whole hole": 1.94, "r²SCAN, half a hole": 2.12, "LAK, whole hole": 1.94}, "mean energy": {"r²SCAN, whole hole": 0.7, "r²SCAN, half a hole": 1.16, "LAK, whole hole": 0.69}}, "run_times": ["r²SCAN ground state, with core levels and field gradients, in VASP, 2 runs (168 to 169 atoms): 938 to 1,881 s each on 16 vCPUs (AMD EPYC, Intel Xeon).", "r²SCAN single point with a core hole, and its absorption at that density, in VASP, 2 runs (168 to 169 atoms): 2,217 to 3,215 s each on 16 vCPUs (AMD EPYC, Intel Xeon).", "r²SCAN single point with half a core hole, and its absorption at that density, in VASP, 2 runs (168 to 169 atoms): 2,465 to 3,184 s each on 16 vCPUs (AMD EPYC).", "LAK single point with a core hole, and its absorption at that density, in VASP, 2 runs (168 to 169 atoms): 2,057 to 2,846 s each on 16 vCPUs (AMD EPYC, Intel Xeon).", "LAK ground state, with core levels and field gradients, in VASP, 2 runs (168 to 169 atoms): 911 to 926 s each on 16 vCPUs (AMD EPYC, Intel Xeon)."]}